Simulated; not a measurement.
{"formula": "FeCo", "space_group": "Pm-3m", "property": "surface energy and work function", "of": {"face": "(1 0 0)", "terminations": ["Fe, with Co at 1.42 Å beneath it as cut", "Co, with Fe at 1.42 Å beneath it as cut"]}, "method": {"name": "r²SCAN on a slab", "program": "dft", "known_error": "In our r²SCAN tests on four faces of Fe and Ni, work functions were 0.25 to 1.0 eV too low, and Fe's mean surface energy matched measurement; other magnets' are untested."}, "notes": ["The slab was started in the crystal's magnetic order, and no other was tried at the face.", "The surface stress is rough: in our test on one face of a metal, it went from 0.8 to 1.9 N/m with the mesh and the thickness.", "The moments are sizes, for each element's outermost atoms, however deep those lie. Each is within a sphere whose radius is about 0.4 of its atom's shortest bond, so a change in that bond at the face changes the value by that alone.", "The cut breaks 49.7 Fe–Co (2.46 Å), 12.4 Co–Co (2.84 Å) and 12.4 Fe–Fe (2.84 Å) bonds per nm², for the two new faces together.", "The slab's two sides differ, so its energy and stress are their means, and any pair of numbers is in the order of the terminations.", "The slab is bare and stoichiometric. A learned potential (PET-OMat) chose its cut and starting positions, from which r²SCAN relaxed it, with its middle held. A reconstruction may have been missed, and no other thickness was tried.", "The remaining notes are on the crystal's structure and ground state.", "r²SCAN can give a metal moments that are too large, or that the real one lacks, and can choose the wrong order."], "values": {"mean_surface_energy_J_per_m2": 2.97, "work_function_eV": [3.84, 4.01], "mean_tensile_surface_stress_averaged_over_directions_N_per_m": 2.4, "outer_atoms_move_out_from_slab_middle_A": [{"Fe": -0.06}, {"Co": -0.14}], "moment_within_spheres_of_topmost_atoms_μB": [{"Fe": 3.22, "Co": 1.95}, {"Fe": 2.93, "Co": 1.97}], "their_moment_within_spheres_in_the_crystal_μB": [{"Fe": 3.09, "Co": 1.96}, {"Fe": 3.09, "Co": 1.96}]}, "structure": {"cell": {"a": 2.838}, "sites": [["Fe", "1a", 0, 0, 0], ["Co", "1b", 0.5, 0.5, 0.5]], "relaxed_in": "r²SCAN", "starting_structure": "a measured one from the Crystallography Open Database", "slab": {"atoms": 10, "thickness_A": 14.2, "surface_cell": {"a": 2.84, "b": 2.84, "gamma": 90.0}}}, "ground_state": {"method": "r²SCAN", "program": "dft", "energy_above_hull_meV_per_atom": 0, "magnetic_order": "ferromagnetic"}, "run_times": {"this_property": ["The learned potential PET-OMat, first guess at the structure, which DFT may not use (2 atoms): 12 s on 4 vCPUs (AMD EPYC).", "The learned potential PET-OMat, screening and relaxations of candidate slabs, 3 runs (at most 96 atoms): from 18 s (1 face) to 40 s (7 faces) on 16 vCPUs (AMD EPYC), summing to 80 s.", "r²SCAN relaxation in a fixed cell, 4 runs (spin-polarised, cell with vacuum, 4 steps): from 43 s (10 atoms, 169 k-points) to 4.9 min (28 atoms, 54 k-points) on 16 vCPUs, summing to 9.5 min.", "r²SCAN single point, 4 runs (spin-polarised, cell with vacuum): from 42 s (14 atoms, 196 k-points) to 6.8 min (28 atoms, 112 k-points) on 16 vCPUs (AMD EPYC), summing to 9.8 min.", "r²SCAN single point, 4 runs (spin-polarised): from 54 s (2 atoms, 9,200 k-points) to 15 min (4 atoms, 4,480 k-points) on 4 vCPUs (Intel Xeon), summing to 21 min.", "Together these used 6.9 vCPU-hours.", "These runs were for 4 cuts of its faces together."]}}